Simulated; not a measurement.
{"formula": "MgAl2SiN4", "space_group": "I-42m", "property": "vacancy", "of": {"defect": "Al vacancy", "charge": 0}, "method": {"name": "r²SCAN supercell, relaxed in a fixed cell", "program": "dft", "known_error": "In 25 pure metals the vacancy's energy was 0.3 eV from the measured one on average and up to 1.1 eV off, and five vacancies other than O's in compounds with a gap were 0.2 to 1.1 eV too low; no alloy or metallic compound was checked, and of magnetic compounds only two oxides, whose O vacancies were 0.3 and 0.9 eV too high."}, "notes": ["It is in a supercell of 96 atoms that repeats every 10.4 Å.", "In the compound the chemical potential of Al is at most its element's, and wherever it is lower, the vacancy costs less by as much.", "Only the neutral defect was calculated, though in a crystal with a gap a charged one may cost less.", "The remaining notes are on the crystal's structure and ground state.", "The gap in r²SCAN is typically 20 to 30% too narrow, by our tests."], "caution": "Some of these results are doubtful; see the notes after them.", "values": {"formation_energy_with_its_atom_put_in_its_element_eV": 9.25, "the_same_with_no_atom_moved_eV": 10.23, "element_as": "fcc Al (space group Fm-3m)", "change_of_net_moment_muB": 3.0}, "structure": {"cell": {"a": 4.466, "c": 8.417}, "sites": [["Mg", "2a", 0, 0, 0], ["Al", "4d", 0, 0.5, 0.25], ["Si", "2b", 0, 0, 0.5], ["N", "8i", 0.2211, 0.2211, 0.3737]], "relaxed_in": "r²SCAN", "starting_structure": "a calculated one from the Alexandria database"}, "ground_state": {"method": "r²SCAN", "program": "dft", "energy_above_hull_meV_per_atom": 43, "magnetic_order": "none"}, "notes_on_the_results": {"notes": ["Relaxing moves the nearest atoms: 4 N by 0.26 Å outwards.", "The crystal's gap in r²SCAN is 3.81 eV, and the vacancy leaves 1.0 electrons in it, about 0.6 eV above the valence band, and 3.0 empty states in it, about 1.5 eV above the valence band.", "Many real oxides, nitrides and halides trap a hole on one or two anions beside a cation's vacancy, and a functional without exact exchange tends to spread it. So such a vacancy's empty levels may lie much deeper in the gap, and nothing here shows that it is a shallow acceptor.", "A learned potential (PET-OMat) gave DFT its first guess, and found no other low minimum by pushing the atoms around this vacancy. Three further starting structures for DFT had a new bond between two of the vacancy's anions, or one anion moved into the empty site. Those gave no clearly lower form. Also relaxed: the same site from a starting structure with bonded anions, 2.31 eV higher (its largest move is N's 1.29 Å, its shortest new contact is N–N at 1.45 Å and its highest filled level lies about 1.3 eV above the valence band); the same site from a starting structure with an anion in the empty site, 2.47 eV higher (its largest move is N's 2.08 Å, its shortest new contact is N–N at 1.46 Å and its highest filled level lies about 1.2 eV above the valence band); the same site from a starting structure with bonded anions, 3.27 eV higher (its largest move is N's 1.00 Å, its shortest new contact is N–N at 1.40 Å and its highest filled level lies about 1.4 eV above the valence band)."]}, "run_times": {"this_property": ["The learned potential PET-OMat, relaxations of a supercell with a vacancy (95 atoms, 1 defect position): 69 s on 16 vCPUs (AMD EPYC).", "r²SCAN relaxation in a fixed cell, 9 runs (8 k-points): from 12 s (96 atoms, 4 steps) to 1.8 min (95 atoms, spin-polarised, 7 steps) on 16 vCPUs, summing to 9.1 min.", "r²SCAN single point, 12 runs (95 atoms, spin-polarised): from 20 s (8 k-points) to 71 s (18 k-points) on 16 vCPUs, summing to 9.3 min.", "r²SCAN single point, 2 runs (8 atoms): 7 s (96 k-points) and 14 s (216 k-points) on 4 vCPUs (Intel Xeon).", "Together these used 5.2 vCPU-hours.", "Its runs, timed or not, include those on the perfect crystal, but not any shared ones behind its element's energy."]}}